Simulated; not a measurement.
{"formula": "C4H4O4N2", "space_group": "P2_1/c", "property": "electric field gradients and quadrupole couplings", "method": {"name": "r²SCAN+rVV10", "program": "dft", "known_error": "In our tests on 74 crystals, 83 quadrupole couplings of various elements lay typically 10% from the measured ones, and within 25% four times in five, though small ones can be far off."}, "notes": ["The gradients are for atoms at rest. Vzz is the tensor's principal value of largest size. A coupling is the size of eQVzz/h, for the isotope's tabulated quadrupole moment Q (Stone, IAEA, INDC(NDS)-0833, 2021). A site's number counts its element's sites in the structure's order.", "Our tests had no ²H, and no ¹⁴N in a molecule. Where water or a CH₃, NH₃ or NH₄ group turns, a measured coupling is an average, and can be far smaller.", "The remaining notes are on the crystal's structure and ground state.", "In a crystal of molecules, the gap in r²SCAN+rVV10 was typically 35 to 45% narrower than by G₀W₀ in our tests."], "caution": "The crystal's structure or ground state is in some doubt; see the notes after the results.", "structure": {"cell": {"a": 3.586, "b": 10.123, "c": 7.745, "beta": 100.23}, "sites": [["C", "4e", 0.0485, 0.0562, 0.0557], ["C", "4e", 0.2857, 0.0441, 0.2096], ["H", "4e", 0.0684, 0.6524, 0.4856], ["H", "4e", 0.4195, 0.5456, 0.7653], ["O", "4e", 0.2448, 0.2338, 0.771], ["O", "4e", 0.3595, 0.6436, 0.0535], ["N", "4e", 0.3939, 0.1592, 0.3155]], "relaxed_in": "r²SCAN+rVV10", "starting_structure": "a measured one from the Crystallography Open Database"}, "values": {"sites": {"C1": {"Vzz_1e21_V_per_m2": 4.23, "asymmetry": 0.31}, "C2": {"Vzz_1e21_V_per_m2": -3.64, "asymmetry": 0.22}, "H1": {"Vzz_1e21_V_per_m2": 2.65, "asymmetry": 0.04, "isotope": "2H", "quadrupole_coupling_size_MHz": 0.183, "highest_NQR_line_MHz": 0.139}, "H2": {"Vzz_1e21_V_per_m2": 2.75, "asymmetry": 0.1, "isotope": "2H", "quadrupole_coupling_size_MHz": 0.19, "highest_NQR_line_MHz": 0.147}, "O1": {"Vzz_1e21_V_per_m2": -21.7, "asymmetry": 0.73, "isotope": "17O", "quadrupole_coupling_size_MHz": 13.4, "highest_NQR_line_MHz": 3.72}, "O2": {"Vzz_1e21_V_per_m2": -22.7, "asymmetry": 0.63, "isotope": "17O", "quadrupole_coupling_size_MHz": 14.0, "highest_NQR_line_MHz": 3.95}, "N": {"Vzz_1e21_V_per_m2": -2.5, "asymmetry": 0.1, "Vzz_axis": "at 61° to its shortest bond (to O)", "isotope": "14N", "quadrupole_coupling_size_MHz": 1.24, "highest_NQR_line_MHz": 0.959}}}, "ground_state": {"method": "r²SCAN+rVV10", "program": "dft", "energy_above_hull_meV_per_atom": 704, "magnetic_order": "none"}, "notes_on_the_results": {"notes": ["Among the atoms of N, Vzz lies along 2 different directions.", "By Löwdin's projections, N's p orbital along the axis of Vzz holds 1.13 electrons, and the two across it 1.06 each on average. These counts move charge from anions to cations, so they compare only between sites with like neighbours, and to about 0.03 electron. In our tests an imbalance of under 0.2 electron followed the gradient poorly.", "The remaining notes are on the crystal's structure and ground state.", "Its volume ends 10% smaller and its cell's a ends 6% shorter than in the measured structure from which it began. The calculation leaves out thermal and zero-point expansion."]}, "run_times": {"this_property": ["r²SCAN+rVV10 single point with electric field gradients (28 atoms, 144 k-points): 11 s on 16 vCPUs (AMD EPYC).", "r²SCAN+rVV10 single point (28 atoms, 144 k-points): 12 s on 16 vCPUs (AMD EPYC).", "Together these used 6.1 vCPU-minutes."]}}